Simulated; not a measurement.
{"formula": "Ba6Rh2S", "space_group": "R-3", "property": "electric field gradients and quadrupole couplings", "method": {"name": "r²SCAN", "program": "dft", "known_error": "In our tests on 74 crystals, 83 quadrupole couplings of various elements lay typically 10% from the measured ones, and within 25% four times in five, though small ones can be far off."}, "notes": ["The gradients are for atoms at rest. Vzz is the tensor's principal value of largest size. A coupling is the size of eQVzz/h, for the isotope's tabulated quadrupole moment Q (Stone, IAEA, INDC(NDS)-0833, 2021)."], "caution": "Some of these results are doubtful; see the notes after them.", "structure": {"cell": {"a": 7.829, "c": 23.002}, "sites": [["Ba", "18f", 0.0188, 0.3168, 0.9095], ["Rh", "6c", 0, 0, 0.1792], ["S", "3a", 0, 0, 0]], "relaxed_in": "r²SCAN", "starting_structure": "a calculated one from the Alexandria database"}, "values": {"sites": {"Ba": {"Vzz_1e21_V_per_m2": -9.64, "asymmetry": 0.38, "isotope": "137Ba", "quadrupole_coupling_size_MHz": 55.0, "highest_NQR_line_MHz": 28.2}, "Rh": {"Vzz_1e21_V_per_m2": -1.93, "asymmetry": 0.0}, "S": {"Vzz_1e21_V_per_m2": -1.0, "asymmetry": 0.0, "Vzz_axis": "along c", "isotope": "33S", "quadrupole_coupling_size_MHz": 1.67, "highest_NQR_line_MHz": 0.835}}}, "ground_state": {"method": "r²SCAN", "program": "dft", "energy_above_hull_meV_per_atom": 95, "magnetic_order": "none"}, "notes_on_the_results": {"notes": ["By Löwdin's projections, S's p orbital along the axis of Vzz holds 1.59 electrons, and the two across it 1.62 each on average. These counts move charge from anions to cations, so they compare only between sites with like neighbours, and to about 0.03 electron. In our tests an imbalance of under 0.2 electron followed the gradient poorly.", "At Ba and Rh, a coarser mesh of k-points may change the gradient by up to a quarter, or by 0.04 × 10²¹ V/m² where it is small."]}, "run_times": {"this_property": ["r²SCAN single point with electric field gradients, 2 runs (9 atoms): 13 s (448 k-points) and 39 s (11×11×11 k-mesh) on 16 vCPUs (Intel Xeon).", "r²SCAN single point (9 atoms, 245 k-points): 14 s on 16 vCPUs (Intel Xeon).", "Together these used 18 vCPU-minutes."]}}